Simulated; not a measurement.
{"formula": "AgGa2AsSe2", "space_group": "I-4m2", "property": "point defect", "of": {"defect": "As vacancy"}, "method": {"name": "DD-RSH-CAM supercell at one k-point, with the atoms held where r²SCAN+rVV10 left them after a search in PBEsol, and corrected for its size", "program": "VASP 6.6.1, with our DFT code for the band gap and the permittivities, and pydefect 0.10.1 for the correction", "known_error": "Seven anion vacancies' levels were 0.2 eV from measured ones on average."}, "notes": ["Those differ slightly, which adds to the error of any difference between the runs, and can by itself fail a check.", "The remaining notes are on the crystal's structure and ground state.", "r²SCAN+rVV10 puts Cu's and Ag's filled d levels too high, so such a compound's gap is typically 0.6 to 1.1 eV too narrow, and can close."], "caution": "Some of these results are doubtful; see the notes after them.", "structure": {"cell": {"a": 3.963, "c": 18.236}, "sites": [["Ag", "2a", 0, 0, 0], ["Ga", "4e", 0, 0, 0.3273], ["As", "2c", 0, 0.5, 0.25], ["Se", "4f", 0, 0.5, 0.5946]], "relaxed_in": "r²SCAN+rVV10", "starting_structure": "a calculated one, made by putting other elements into a structure from the Materials Project or the Crystallography Open Database and relaxing it with the learned potential PET-OMat"}, "values": {"host_band_gap_eV": 1.18, "stable_charges": [1, -1], "further_charges_may_be_stable": true, "transition_levels": [{"charges": "+1/-1", "above_valence_band_eV": 0.84, "below_conduction_band_eV": 0.35}]}, "ground_state": {"method": "r²SCAN+rVV10", "program": "our DFT code", "energy_above_hull_meV_per_atom": 24, "magnetic_order": "none"}, "notes_on_the_results": {"notes": ["Charges from +3 to −3 were calculated, in a supercell of 54 atoms whose images lie 11.9 Å apart. There, at one mean-value k-point, away from Γ, VASP relaxed 18 defect structures with PBEsol, and then, with r²SCAN+rVV10, the best at each charge that the defect held. A relaxation stops, often at its first step in the second functional, once it is predicted to gain under 4 meV more in the first or 8 meV in the second, and that gain is counted. One that runs out of steps may have up to 50 meV left. The size correction (after Kumagai and Oba) uses a static permittivity of 9.8 to 11.4 by axis, from our DFT code's perturbation theory with r²SCAN. That functional gives this crystal a direct gap of only 0.40 eV, so the permittivity is a rough one, from a coarse k-mesh that avoids the points of high symmetry.", "VASP then ran DD-RSH-CAM on five of the defect's structures and on the perfect cell, with the atoms held. Those are the states that were stable in r²SCAN or might become so, and the hybrid hasn't tested any other charge. The valence-band top is the perfect cell's highest level, moved by r²SCAN's step from its k-point to the true top, and the gap of 1.2 eV is DD-RSH-CAM's by our DFT code. DD-RSH-CAM's share of exact exchange falls from 100% at short range to 11% at long range, which is the inverse of the crystal's electronic permittivity, and is half way between at 0.4 Å.", "As the Fermi level rises through the gap, the defect's charge goes from +1 to −1. (+1/−1) lies 0.84 eV above the valence-band top and 0.35 eV below the conduction-band bottom. It takes more than one electron at once (negative U), and there the charge 0 lies 0.34 eV higher by a hydrogen-like estimate.", "Counting from the valence-band top, the study from r²SCAN+rVV10's energies, in HSE06's gap of 0.9 eV, has (+1/−1) at 0.55 eV. That puts (+1/−1) 0.36 eV below HSE06's conduction-band bottom.", "At a charge of +1, its 4 nearest Ga (at first 2.43 Å away) move by up to 0.7 Å outwards and 0.5 Å inwards. At a charge of −1, its 4 nearest Ga (at first 2.43 Å away) move about 0.4 Å inwards.", "The study in r²SCAN has these doubts, which the hybrid hasn't tested. With the Fermi level at the valence-band top, Se on As's site and a distant vacancy of Se together cost 1.0 eV less, so there this vacancy may turn into such a pair."]}, "run_times": {"this_property": ["Our DFT code, r²SCAN DFPT permittivity and Born charges with their ground state (6 atoms, 256 k-points, further k-points of its own for the field's response): 28 s on 16 vCPUs (AMD EPYC).", "Our DFT code, RPA@r²SCAN dielectric matrix at one q-point with its ground state (6 atoms, 9 k-points, 1,286 empty bands, 150 eV screening cutoff): 26 s on 16 vCPUs (AMD EPYC).", "Our DFT code, DD-RSH-CAM single point (6 atoms, 147 k-points): 61 s on 16 vCPUs (AMD EPYC).", "Our DFT code, r²SCAN single point, 2 runs (6 atoms): 11 s (256 k-points) and 16 s (64 k-points) on 4 vCPUs.", "Our DFT code, r²SCAN single point with band energies, 4 runs (6 atoms): from 9 s (243 k-points, bands at 3 k-points) to 15 s (243 k-points, bands at 87 k-points) on 4 vCPUs, summing to 43 s.", "Our DFT code, HSE06 single point, 2 runs (6 atoms, 147 k-points): 32 to 40 s each on 16 vCPUs (AMD EPYC).", "Our DFT code, r²SCAN DFPT permittivity and Born charges with their ground state (6 atoms, 64 k-points): 4.3 min on 4 vCPUs (AMD EPYC).", "Our DFT code, r²SCAN DFPT Γ-point phonons with their ground state (6 atoms, 64 k-points): 12 min on 4 vCPUs (AMD EPYC).", "pydefect, finite-size charge corrections, 25 runs: 2 to 5 s each on 4 vCPUs (AMD EPYC), summing to 76 s.", "Its runs, timed or not, include those on the perfect crystal, and the semilocal search for the defect's structures."]}}